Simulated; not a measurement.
{"formula": "Ni2TiGe", "space_group": "Fm-3m", "property": "vacancy", "of": {"defect": "Ti vacancy", "charge": 0}, "method": {"name": "r²SCAN supercell, relaxed in a fixed cell", "program": "dft", "known_error": "In 25 pure metals the vacancy's energy was 0.3 eV from the measured one on average and up to 1.1 eV off; no alloy or metallic compound was checked, and of magnetic compounds only two oxides, whose O vacancies were 0.3 and 0.9 eV too high."}, "notes": ["It is in a supercell of 64 atoms that repeats every 10.1 Å.", "In the compound the chemical potential of Ti is at most its element's, and wherever it is lower, the vacancy costs less by as much."], "values": {"formation_energy_with_its_atom_put_in_its_element_eV": 0.16, "the_same_with_no_atom_moved_eV": 2.15, "element_as": "ω-Ti (space group P6/mmm, lower in r²SCAN than its usual form)", "change_of_net_moment_muB": 0.0}, "structure": {"cell": {"a": 5.828}, "sites": [["Ni", "8c", 0.25, 0.25, 0.25], ["Ti", "4a", 0, 0, 0], ["Ge", "4b", 0.5, 0.5, 0.5]], "relaxed_in": "r²SCAN", "starting_structure": "a calculated one from the Alexandria database"}, "ground_state": {"method": "r²SCAN", "program": "dft", "energy_above_hull_meV_per_atom": 91, "magnetic_order": "none"}, "notes_on_the_results": {"notes": ["Relaxing moves the nearest atoms: 8 Ni by between 0.94 Å inwards and 0.07 Å outwards; 6 Ge by 0.09 Å outwards. The distances that shorten by 0.4 Å or more, to under 3.6 Å, are 6 Ni–Ni from 4.12 to 2.59 Å and 12 Ti–Ti from 4.12 to 3.57 Å.", "One Ge lies 6.5 Å away, about as far as the supercell reaches, yet its bond to one Ti, which is 4.1 Å from the defect, goes from 2.91 to 3.08 Å. So the distortion may be that of the defect and its copies together, and a lone one's may differ. A learned potential (PET-OMat) gave DFT its first guess. It also pushed the atoms around this vacancy to look for other minima, and the lowest that it reached in that way led DFT to the form that counts. Such a search can miss a still lower one. Also relaxed: the same site from the undistorted crystal, 1.87 eV higher (its largest move is Ni's 0.09 Å). That comparison is only on the relaxation's coarser k-points."]}, "run_times": {"this_property": ["The learned potential PET-OMat, relaxations of a supercell with a vacancy (63 atoms, 1 defect position): 49 s on 16 vCPUs (Intel Xeon).", "r²SCAN relaxation in a fixed cell, 3 runs (3×3×3 k-mesh): from 15 s (63 atoms, 6 steps) to 27 s (64 atoms, 5 steps) on 16 vCPUs (AMD EPYC), summing to 63 s.", "r²SCAN single point, 5 runs (63 atoms): from 15 s (3×3×3 k-mesh, spin-polarised) to 2.0 min (6×6×6 k-mesh) on 16 vCPUs, summing to 3.5 min.", "r²SCAN single point, 3 runs: from 6 s (4 atoms, 432 k-points) to 48 s (63 atoms, 3×3×3 k-mesh) on 4 vCPUs (Intel Xeon), summing to 63 s.", "Together these used 90 vCPU-minutes.", "Its runs, timed or not, include those on the perfect crystal, but not any shared ones behind its element's energy."]}}